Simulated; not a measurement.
{"film": "amorphous In–Ga–Zn oxide (In:Ga:Zn = 1:3:6)", "defect": "two H in an oxygen vacancy", "method": "Plane-wave PAW DFT in VASP 6.6.1, with the potentials In_d, Ga_d_GW, Zn, O and H, at 450 eV, in a periodic amorphous cell of about 72 metal atoms, made self-consistent at the one k-point (¼, ¼, ¼). Each run begins with a rough one in PBEsol, which in a charged cell gives a BRMIX warning, as it starts from neutral atoms. Every run is a single point at a structure that r²SCAN relaxed in our DFT code, in a cell that a learned potential had quenched. A defect's structure is a minimum from a search about one site. It needn't be the lowest there, nor its charge the stable one. The cell has one defect for about 100 O, and a uniform background cancels any charge. Its O are matched to the perfect film's by the least movement, which also names any vacant site, and a distance from the defect is from the nearest of that site and its H. r²SCAN and LAK are meta-GGAs, and HSE06 is a screened hybrid. A quadrupole coupling, as NMR sees it, is C_Q = eQV_zz/h, where V_zz is the largest principal value in size of the electric field gradient at the nucleus, with the atoms at rest and no spin. η is that tensor's asymmetry, from 0 to 1, and near 1 the sign of C_Q means little. Q is 2.85783 for ²H, −25.58 for ¹⁷O, 772 for ¹¹⁵In, 107 for ⁷¹Ga and 122 for ⁶⁷Zn, in mb (Pyykkö, Mol. Phys. 116, 1328, 2018), the last good to 8%. The cores are frozen, so their polarisation is left out. The atoms described are any H, any hydroxyl's O, the nearest metal to any H on metal and, where electrons are trapped, the nearby metal or pair of metals whose spheres gain most s electrons in r²SCAN. Beside an H, those must also match the metals that hold the electrons in our DFT code. If that leaves no O or no metal, the most changed one is added, which is that within 4 Å whose 1s level the defect moves most, up or down. In, Ga and Zn count as bonded to O within 2.65, 2.35 and 2.5 Å, and to H within 2.45, 2.2 and 2.25, and H to O within 1.3.", "film's_making": "The film is modelled by 8 cubic, periodic and stoichiometric cells of 154 atoms, with no surface and no hydrogen of their own. A learned potential cooled each from a melt, at 10 K/ps from 1,900 to 700 K, at no pressure. r²SCAN relaxed the cells to zero pressure, though a cube keeps a shear stress of about 1 GPa, and aged them: it put a vacancy (neutral, and +2) or a proton at each O, or a hydride beside each metal atom, relaxed, undid that and relaxed again, and kept any form that was over 0.04 eV lower with no O–O or metal–metal bond. A wider search can still find lower ones. A sputtered or ALD film isn't made so, and its structure may differ.", "known_errors": "Against PySCF's r²SCAN with all electrons in 11 small molecules, the gradients at In, Ga and Zn were on average 10 to 12% too small with the usual potentials, and 2 to 4% with semicore ones, which free the next s and p shells. With either they were about 4% too small at O, and 3% too large at H. In four cells of amorphous InGaZnO₄, semicore potentials raised In's by 10%, Ga's by 9% and Zn's by 4%. No value here is corrected for that. In five defects' cells with the usual potentials, a cutoff of 600 eV or four k-points moved an element's in r²SCAN by under 1% on average. No larger cell was tried, and no second code has repeated a film.", "lab_check": "Against seven measured couplings of Zn, Ga and O in crystalline oxides and hydroxides, r²SCAN's median miss was 20%, which misses our bar of 15%, LAK's 20% and HSE06's 18%. r²SCAN's were 20 to 26% too small at three Ga, 43% at the one Zn, and up to 17% too large at three O. With semicore potentials, which we tried afterwards, its median miss was 18%. We found none at In or H, or in a film.", "series": "Quadrupole couplings: pairs of H in oxygen vacancies in amorphous In–Ga–Zn oxide (In:Ga:Zn = 1:3:6)", "cell": {"name": "cell 2, site 80", "atoms_with_no_defect": "In7 Ga21 Zn42 O84", "side_Å": 12.38, "film's_density_g/cm³": 5.44}, "charge": "+2", "hydrogen_is": "one H on metal and a hydroxyl", "metals_about_the_vacant_site_in_the_perfect_film": "InGaZn2", "atoms_within_4_Å_of_the_defect_or_described_below,_by_their_numbers_in_this_cell,_xyz_in_Å": "the vacant site: -0.33 0.11 0.18; H 153: 0.00 0.00 0.00; H 154: -2.32 2.21 -2.16; O 77: -1.97 1.29 -2.03; Ga 7: 1.39 -0.04 1.03; O 110: -2.53 3.85 -2.90; Zn 37: -0.35 -1.67 -0.71; Zn 56: -0.23 1.68 -1.32; Zn 44: -1.93 0.74 -3.99; O 141: -4.92 2.26 -2.39; O 113: 0.72 -1.24 2.26; Zn 28: -4.16 3.22 -3.84; O 136: -2.23 -1.48 -0.87; O 134: 2.72 -0.33 -0.20; Ga 20: -2.97 4.99 -1.56; O 147: -3.26 1.82 -4.90; Zn 68: -4.64 0.42 -2.69; O 101: 0.80 -1.84 -2.22; O 88: 0.02 3.10 -0.05; O 86: 1.33 1.37 -2.36; In 2: -3.37 -0.19 0.29; Zn 55: -1.49 3.81 -4.63; O 119: 1.92 1.46 1.91; O 72: -3.00 4.31 0.23; O 76: -0.39 2.24 -4.81; O 70: -3.29 1.65 1.17; Zn 29: 2.95 1.40 -1.25; Ga 25: -0.79 -1.21 3.41; O 114: -3.46 -0.76 -3.72; O 104: -0.88 -3.47 0.10; Zn 62: -1.38 3.41 1.22; Zn 53: -4.59 3.12 0.57; Zn 32: 0.12 4.77 -1.11; O 149: -2.44 -0.51 3.15; Zn 40: 0.54 -3.29 1.69; Zn 66: 1.86 3.14 0.89; Zn 35: 1.27 -0.17 -3.56; Zn 45: -2.53 1.40 2.99; O 83: 2.23 -3.05 0.51; In 3: 2.88 -2.13 -1.44; Zn 36: 1.19 2.81 -3.77; O 94: -5.06 -0.33 -0.91; O 75: -1.43 6.05 -1.53", "nuclei": [{"nucleus": "²H of atom 153", "is": "an H on metal", "neighbours_(and_how_many_O_each_metal_has)": "Ga at 1.73 Å (3 O), Zn at 1.85 Å (3 O), Zn at 2.15 Å (3 O); nearest O at 2.68 and 2.75 Å", "C_Q_MHz": {"r²SCAN": 0.037, "LAK": 0.039, "HSE06": 0.039}, "η": {"r²SCAN": 0.86, "LAK": 0.85, "HSE06": 0.9}}, {"nucleus": "²H of atom 154", "is": "a hydroxyl's H", "neighbours_(and_how_many_O_each_metal_has)": "nearest O at 0.990 and 1.81 Å; its O has Zn at 1.92 Å (3 O), Zn at 2.04 Å (5 O)", "C_Q_MHz": {"r²SCAN": 0.223, "LAK": 0.222, "HSE06": 0.224}, "η": {"r²SCAN": 0.08, "LAK": 0.09, "HSE06": 0.08}}, {"nucleus": "¹⁷O of atom 77", "is": "a hydroxyl's O", "neighbours_(and_how_many_O_each_metal_has)": "Zn at 1.92 Å (3 O), Zn at 2.04 Å (5 O); H at 0.990 Å", "from_the_defect_Å": 0.99, "in_the_perfect_film": "Zn at 1.92 Å (4 O), Zn at 1.94 Å (5 O), In at 2.08 Å (5 O)", "moved_from_there_Å": 0.16, "in_the_perfect_film_in_r²SCAN": {"C_Q_MHz": 5.31, "η": 0.44}, "C_Q_MHz": {"r²SCAN": -4.34, "LAK": -4.61, "HSE06": -4.42}, "η": {"r²SCAN": 0.89, "LAK": 0.77, "HSE06": 0.9}}, {"nucleus": "⁷¹Ga of atom 7", "is": "the nearest metal to an H on metal", "neighbours": "O at 1.81, 1.84 and 1.85 Å; H at 1.73 Å; nearest metal Zn at 2.95 Å", "from_the_defect_Å": 1.73, "in_the_perfect_film": "O at 1.83, 1.85, 1.87 and 1.87 Å; nearest metal Zn at 2.97 Å", "moved_from_there_Å": 0.16, "in_the_perfect_film_in_r²SCAN": {"C_Q_MHz": 14.6, "η": 0.81}, "C_Q_MHz": {"r²SCAN": 26.6, "LAK": 26.6, "HSE06": 27.7}, "η": {"r²SCAN": 0.18, "LAK": 0.18, "HSE06": 0.18}}], "other_atoms_within_4_Å": {"columns": "the atom (and its neighbours), its distance from the defect in Å, C_Q in MHz in the perfect film in r²SCAN, the same here in r²SCAN, LAK and HSE06, and η here in r²SCAN", "rows": ["O 110 (GaZn2) 1.81 -5.09 -4.39 -4.20 -4.56 0.38", "Zn 37 (3 O and 1 H, was 4 O) 1.85 24.0 -27.3 -27.5 -28.0 0.59", "Zn 56 (3 O and 1 H, was 4 O) 2.15 16.8 45.1 45.9 45.6 0.11", "Zn 44 (5 O) 2.38 21.4 -18.2 -18.7 -18.9 0.48", "O 141 (GaZn2) 2.60 3.09 2.86 -2.67 3.05 0.97", "O 113 (Ga2Zn2) 2.68 -2.50 -3.13 -2.93 -3.32 0.61", "Zn 28 (4 O) 2.69 7.9 -11.7 -11.9 -12.1 0.98", "O 136 (InGaZn2) 2.69 -2.54 -3.01 -2.88 -3.16 0.65", "O 134 (InGaZn) 2.75 4.16 4.26 4.05 4.44 0.55", "Ga 20 (4 O) 2.91 20.3 -17.7 -17.7 -18.6 0.86", "O 147 (GaZn2) 2.93 4.76 4.79 4.57 4.91 0.68", "Zn 68 (4 O) 2.97 -27.6 27.5 27.9 27.9 0.95", "O 101 (InGaZn2) 2.99 -2.07 -2.21 -2.11 -2.28 0.82", "O 88 (Zn4) 3.03 0.72 -0.88 -0.85 -0.92 0.29", "O 86 (Zn4) 3.04 1.37 1.70 1.67 1.73 0.08", "In 2 (4 O, was 5 O) 3.06 243 -333 -328 -357 0.92", "Zn 55 (4 O) 3.07 -16.5 -14.3 -14.6 -14.9 0.06", "O 119 (InGaZn) 3.07 4.06 4.42 4.09 4.63 0.66", "O 72 (Ga2Zn2) 3.25 2.85 2.74 2.66 2.82 0.30", "O 76 (GaZn3) 3.28 3.63 3.90 3.69 4.00 0.87", "O 70 (InZn2, was InZn3) 3.48 3.30 -4.72 -4.48 -5.01 1.00", "Zn 29 (4 O) 3.49 17.0 18.1 18.5 18.4 0.33", "Ga 25 (4 O) 3.52 22.7 20.8 20.7 21.6 0.51", "O 114 (GaZn3) 3.54 2.44 1.96 1.83 2.07 0.81", "O 104 (GaZn3) 3.58 3.43 3.35 3.23 3.44 0.90", "Zn 62 (4 O, was 5 O) 3.62 -14.8 18.3 18.9 18.8 0.95", "Zn 53 (4 O) 3.66 37.5 37.4 38.3 37.4 0.43", "Zn 32 (4 O) 3.69 20.4 18.2 18.5 18.6 0.39", "O 149 (GaZn2) 3.70 5.57 4.09 3.78 4.29 0.40", "Zn 40 (5 O) 3.74 15.0 19.0 19.4 19.2 0.20", "Zn 66 (4 O) 3.76 -14.7 -17.0 -17.3 -17.7 0.58", "Zn 35 (5 O) 3.78 -8.7 9.1 9.4 9.5 0.76", "Zn 45 (4 O) 3.80 18.1 13.5 13.7 14.0 0.94", "O 83 (InZn3) 3.81 -2.63 -2.52 -2.43 -2.58 0.40", "In 3 (6 O) 3.86 169 -169 -168 -178 0.93", "Zn 36 (4 O) 3.91 17.1 18.5 18.8 18.9 0.16", "O 94 (In2Zn2) 3.93 -1.92 -1.38 -1.31 -1.49 0.90", "O 75 (GaZn3) 3.99 3.01 3.23 3.04 3.36 0.42"]}, "run_times": ["r²SCAN ground state, with core levels and field gradients, in VASP, 2 runs (154 to 155 atoms): 357 to 499 s each on 16 vCPUs (AMD EPYC, Intel Xeon).", "LAK ground state, with core levels and field gradients, in VASP (155 atoms): 560 s on 16 vCPUs (Intel Xeon).", "HSE06 ground state, with core levels and field gradients, in VASP (155 atoms): 2,892 s on 16 vCPUs (AMD EPYC)."]}